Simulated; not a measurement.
{"formula": "Rb2AgAuBr6", "space_group": "I4/mmm", "property": "relaxed structure and formation energy", "method": {"name": "r²SCAN+rVV10", "program": "dft"}, "notes": ["A learned potential took the relaxation's first steps, and DFT finished it. No distortion of lower symmetry was looked for, except any that an order of spins or orbitals brings, so the crystal may be unstable against one.", "The values with spin–orbit coupling rest on a further run, with no atom moved. All the others leave it out.", "The hull is built from a list of measured and predicted phases of these elements, in the same method. Most of those were relaxed by a learned potential and then loosely by DFT, which in a few left the potential's cell as it was.", "In our tests the cohesive energies of 22 transition metals missed by 0.4 eV per atom on average, and a compound carries its elements' errors in proportion.", "A label such as Br1 counts that element's sites, in the structure's order.", "The formation energy is relative to bcc Rb, fcc Ag, fcc Au and solid Br₂.", "r²SCAN+rVV10 puts Cu's and Ag's filled d levels too high, so such a compound's gap is typically 1 to 2 eV too narrow, and can close."], "caution": "Some of these results are doubtful; see the notes after them.", "values": {"formation_energy_eV_per_atom": -1.01, "energy_above_hull_meV_per_atom": 0, "cohesive_energy_eV_per_atom": 2.76, "band_gap_eV": 0.3, "gap_is_direct": false, "least_direct_gap_eV": 0.42, "density_g_per_cm3": 4.97, "volume_Å3_per_atom": 31.89, "magnetic_order": "none", "formation_energy_with_spin_orbit_eV_per_atom": -1.007, "band_gap_with_spin_orbit_eV": 0.31, "least_direct_gap_with_spin_orbit_eV": 0.43, "dimensions_of_bonding": 3, "is_polar": false, "nearest_neighbours_Å": {"Au–Br": 2.49, "Ag–Br": 2.53, "Rb–Br": 3.77}, "neighbours": {"Rb": "12 Br (4 at 3.77 and 8 at 3.88 Å) [RbBr₁₂ cuboctahedron]", "Ag": "6 Br (2 at 2.53 and 4 at 2.82 Å) [AgBr₆ octahedron, uneven bonds]", "Au": "6 Br (4 at 2.49 and 2 at 3.13 Å) [AuBr₄ square]", "Br1": "1 Ag at 2.53 Å, 1 Au at 3.13 Å (Ag–Br–Au 180°) and 4 Rb at 3.77 Å", "Br2": "1 Au at 2.49 Å, 1 Ag at 2.82 Å (Au–Br–Ag 180°) and 4 Rb at 3.88 Å"}, "lowest_mixture_of_other_formulas": [{"formula": "RbAgBr3", "space_group": "P4mm", "share_of_atoms": 0.5, "formation_energy_eV_per_atom": -1.043, "structure_is_from": "the Materials Project"}, {"formula": "RbAuBr3", "space_group": "C2/m", "share_of_atoms": 0.5, "formation_energy_eV_per_atom": -0.961, "structure_is_from": "the Materials Project"}], "energy_above_that_mixture_meV_per_atom": -7}, "structure": {"cell": {"a": 7.508, "c": 11.313}, "sites": [["Rb", "4d", 0, 0.5, 0.25], ["Ag", "2a", 0, 0, 0], ["Au", "2b", 0, 0, 0.5], ["Br", "4e", 0, 0, 0.2236], ["Br", "8h", 0.2657, 0.2657, 0]], "relaxed_in": "r²SCAN+rVV10", "before_relaxation": {"source": "a calculated one from the Alexandria database", "space_group": "I4/mmm", "cell": {"a": 7.731, "c": 11.733}, "sites": [["Rb", "4d", 0, 0.5, 0.25], ["Ag", "2a", 0, 0, 0], ["Au", "2b", 0, 0, 0.5], ["Br", "4e", 0, 0, 0.216], ["Br", "8h", 0.2702, 0.2702, 0]]}}, "notes_on_the_results": {"notes": ["With a gap as narrow as this crystal's, r²SCAN+rVV10 can put the wrong valley lowest, as it does in Ge.", "Through its 6 Br, Ag shares corners with 6 Au. Through its 6 Br, Au shares corners with 6 Ag. That count leaves out Rb.", "Another structure of this formula, one from OQMD in space group I4/m, lies 2 meV per atom below the crystal, which counts as a tie, and has nearly the same volume.", "No moments survive from a start with parallel spins.", "The band gap is indirect, from a point near k = (0.3, 0, 0.02) to a point near k = (0.5, 0, 0.06). At their nearest, the two edges' k-points lie 0.16 Å⁻¹ apart. The least direct gap lies at a point near k = (0.43, 0, 0). Here k is in the reciprocal axes of the conventional cell.", "Spin–orbit coupling changes the gap by at most a third, and on average narrows the direct gaps by under a third of the least one, so the bands are taken not to be inverted by it."], "on_the_method": {"known_error": "On compounds with a large volume per atom in our tests, it missed measured formation enthalpies by 0.06 eV per atom and volumes by 1.7% on average. Its competing phases and elements may have used any of our builds. Put on one zero, their energies agreed within 0.13 meV per atom in nine of ten, but about one magnetic run in fifty ended in another state."}}, "run_times": {"relaxation_and_ground_state": ["The learned potential PET-MAD, first guess at the structure, which DFT may not use (10 atoms): 12 s on 4 vCPUs (Intel Xeon).", "r²SCAN+rVV10 single point, 4 runs (10 atoms): from 9 s (3×3×3 k-mesh, spin-polarised) to 15 s (128 k-points) on 4 vCPUs (AMD EPYC), summing to 49 s.", "r²SCAN+rVV10 relaxation (10 atoms, 75 k-points, 6 steps): 7 s on 16 vCPUs (AMD EPYC).", "r²SCAN+rVV10 single point with band energies, 3 runs (10 atoms, 75 k-points): from 5 s (bands at 39 k-points) to 9 s (bands at 40 k-points) on 16 vCPUs (AMD EPYC), summing to 20 s.", "r²SCAN+rVV10 single point with band energies (10 atoms, 75 k-points, bands at 11 k-points): 12 s on 4 vCPUs (AMD EPYC).", "r²SCAN+rVV10+SOC single point with band energies, 2 runs (10 atoms, 75 k-points): 12 s (bands at 11 k-points) and 16 s (with a search for the band edges over many further k-points) on 16 vCPUs (AMD EPYC).", "Together these used 20 vCPU-minutes."]}}